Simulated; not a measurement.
{"formula": "KAlF4", "space_group": "P4/mbm", "property": "elastic stiffness", "method": {"name": "r²SCAN, from the stresses under small strains with the atoms relaxed, at 0 K", "program": "dft", "known_error": "In our tests of r²SCAN on semiconductors and insulators without moments, the bulk modulus was typically 6% from the measured one (167 crystals), and the shear modulus 4%, mostly too high (57)."}, "notes": ["The remaining notes are on the crystal's structure and ground state.", "The gap of a halide in r²SCAN is typically 25 to 35% too narrow, by our tests."], "caution": "Some of these results are doubtful; see the notes after them.", "values": {"bulk_modulus_GPa": null, "shear_modulus_GPa": null, "young_modulus_GPa": null, "poisson_ratio": null, "elastically_stable": null, "elastic_constants_GPa": null, "density_g_per_cm3": 3.03}, "structure": {"cell": {"a": 5.023, "c": 6.17}, "sites": [["K", "2c", 0, 0.5, 0.5], ["Al", "2a", 0, 0, 0], ["F", "4e", 0, 0, 0.2866], ["F", "4g", 0.1942, 0.6942, 0]], "relaxed_in": "r²SCAN", "starting_structure": "a measured one from the Crystallography Open Database"}, "ground_state": {"method": "r²SCAN", "program": "dft", "energy_above_hull_meV_per_atom": 0, "magnetic_order": "none"}, "notes_on_the_results": {"notes": ["A strain of about 1% moves atoms by up to 0.19 Å, too far for the stresses to be taken as linear in it, so there are no reliable elastic constants. The crystal is very soft along that motion, or unstable. Atoms of the site F1, counting that element's sites in the structure's order, move furthest, one of them roughly along b, under the strain ε₂ = +1%, ε₅ = −1.5% (x along a and y in the plane of a and b).", "A linear fit to the stresses all the same gives, in GPa, C₁₁ = 110, C₁₂ = 39.2, C₁₃ = 21.8, C₃₃ = 112, C₄₄ = −1.2, C₆₆ = 81.4 (atoms relaxed under strains of about 1%, x along a and y in the plane of a and b). By those the crystal would be mechanically unstable. These numbers may be far off, and don't count as results."]}, "run_times": {"this_property": ["r²SCAN relaxation in a fixed cell for the elastic constants, 2 runs (12 atoms, 108 k-points, 7 steps): 14 to 20 s each on 16 vCPUs.", "r²SCAN relaxation in a fixed cell for the elastic constants, 2 runs (12 atoms, 108 k-points, 3 steps): 15 to 17 s each on 4 vCPUs (AMD EPYC).", "Together these used 11 vCPU-minutes."]}}